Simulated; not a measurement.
{"formula": "Be2Ge2AsP3", "space_group": "C2", "property": "point defect", "of": {"defect": "Be on Ge's site"}, "method": {"name": "r²SCAN supercell at one k-point, searched from several starting structures in PBEsol, corrected for its size, and set against HSE06's band edges", "program": "VASP 6.6.1, with our DFT code for the band edges and the permittivity, and pydefect 0.10.1 for the correction", "known_error": "This sort of defect wasn't checked systematically, but donors' levels deeper than 0.1 eV were 0.4 eV from measured ones on average, and anion vacancies' 0.6 eV; formation energies were 0.5 eV off for Schottky and Frenkel pairs, nearly all in halides, and a like calculation of neutral oxygen vacancies was 0.8 eV off."}, "notes": ["Charges from 0 to −2 were calculated, in a supercell of 48 atoms whose images lie 9.8 Å apart. There, at one mean-value k-point, away from Γ, VASP relaxed eight defect structures with PBEsol, and then, with r²SCAN, the best at each charge that the defect held. A relaxation stops, often at its first step in the second functional, once it is predicted to gain under 4 meV more in the first or 8 meV in the second, and that gain is counted. One that runs out of steps may have up to 50 meV left. The size correction (after Kumagai and Oba) uses a static permittivity of 11.0 to 11.3 by axis.", "Only the nearest neighbours are listed, so longer bonds may be left out."], "structure": {"cell": {"a": 11.739, "b": 5.235, "c": 5.241, "beta": 116.47}, "sites": [["Be", "4c", 0.1283, 0, 0.87], ["Ge", "4c", 0.1265, 0.513, 0.3815], ["As", "2a", 0, 0.2265, 0], ["P", "2b", 0, 0.7838, 0.5], ["P", "4c", 0.2499, 0.2571, 0.7739]], "relaxed_in": "r²SCAN", "starting_structure": "a calculated one from the Open Quantum Materials Database"}, "values": {"host_band_gap_eV": 1.48, "stable_charges": [0, -1, -2], "further_charges_may_be_stable": true, "transition_levels": [{"charges": "0/-1", "above_valence_band_eV": 0.04, "below_conduction_band_eV": 1.45, "kind": "shallow acceptor"}, {"charges": "-1/-2", "above_valence_band_eV": 0.14, "below_conduction_band_eV": 1.34, "kind": "shallow acceptor"}], "formation_energy_with_fermi_level_at_valence_band_top_eV": {"0": 1.98, "-1": 2.02, "-2": 2.16}, "formation_energy_with_fermi_level_in_mid_gap_eV": 0.68, "growth_for_these_energies": {"favours_the_defect": "most", "chemical_potentials_from_elements_at_0_K_eV": {"Be": -0.23, "Ge": -0.16}, "in_equilibrium_with": ["solid BeGeP₂ from the Materials Project", "solid Be₃P₂ (structure by analogy)", "solid BeP₂ from the Materials Project"]}, "opposite_growth": {"chemical_potentials_from_elements_at_0_K_eV": {"Be": -0.73, "Ge": 0.0}, "in_equilibrium_with": ["solid BeGeAs₂ from the Materials Project", "solid GeAs from the Materials Project"], "adds_to_formation_energy_eV": 0.67}}, "ground_state": {"method": "r²SCAN", "program": "our DFT code", "energy_above_hull_meV_per_atom": 4, "magnetic_order": "none"}, "notes_on_the_results": {"notes": ["Aligned by the mean electrostatic potential, HSE06's valence-band top lies 0.26 eV below r²SCAN's, and its conduction-band bottom 0.17 eV above r²SCAN's, whose gap is 1.04 eV with the supercell's settings. Unless it is said below, a deep level stays put while those edges move, so its depth changes by that edge's shift.", "The level (0/−1) is shallow: no deeper state of its hole was found by a search that began in PBEsol, and a hydrogen-like model with a calculated band mass of 0.32 free-electron masses binds it by roughly 0.036 eV. The level (−1/−2) is shallow: no deeper state of its hole was found by a search that began in PBEsol, and a hydrogen-like model with a calculated band mass of 0.32 free-electron masses binds it by roughly 0.14 eV.", "At a charge of −2, it has 3 P at 2.19 Å and 1 As at 2.26 Å, where Ge had 3 P at 2.33 Å and 1 As at 2.41 Å.", "These energies put the crystal 4 meV per atom above its competing phases of other formulas, which is within the functional's error, so it is taken as level with them, which narrows the chemical potentials' range or fixes them.", "No run was made at a positive charge, since the search stops where PBEsol shows no level of the defect's own for more holes, so such a state isn't ruled out.", "With the Fermi level less than 0.40 eV below the conduction-band bottom its energy is below zero, so it would form until it had pushed the Fermi level back.", "The remaining notes are on the crystal's structure and ground state.", "At its size, the gap in r²SCAN is typically 20 to 40% too narrow, by our tests, and can be under half the real one."]}, "run_times": {"this_property": ["Our DFT code, r²SCAN single point, 2 runs (8 atoms): 6 s (72 k-points) and 11 s (245 k-points) on 4 vCPUs (AMD EPYC).", "Our DFT code, HSE06 single point with band energies (8 atoms, 5×5×5 k-mesh, bands at 3 k-points): 60 s on 16 vCPUs (AMD EPYC).", "Our DFT code, r²SCAN single point with band energies (8 atoms, 128 k-points, bands at 4 k-points): 6 s on 4 vCPUs (AMD EPYC 9R45).", "Our DFT code, r²SCAN DFPT Γ-point phonons, permittivity and Born charges with their ground state (8 atoms, 147 k-points, 9×9×9 k-mesh for the density and further k-points of its own for the field's response): 51 s on 16 vCPUs (AMD EPYC).", "pydefect, finite-size charge corrections, 6 runs: 2 to 3 s each on 4 vCPUs, summing to 15 s.", "Its runs, timed or not, include those on the perfect crystal, and any on an element, but not those behind its hull of competing phases."]}}